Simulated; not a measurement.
{"formula": "Fe3Si2O8", "space_group": "P2_1/c", "property": "altermagnetism and spin splitting", "method": {"name": "r²SCAN+U (U = 2.5 eV on Fe)", "program": "dft", "known_error": "Its classing of a given order agreed with a second analysis for all 137 antiferromagnets in our tests, and r²SCAN overstated the largest splitting by 40% in the one metal that we set against photoemission (Yang et al., arXiv:2405.12575)."}, "notes": ["These values belong to the calculated collinear order, which may well not be the real one, and another order would have others.", "A mean splitting is over a k-mesh with points where symmetry allows no splitting, which in our tests made it typically 5% too low, and can hide most of a small one.", "The search can miss an order that alternates from cell to cell, which would be no altermagnet. In our tests on 166 altermagnets that such a search had put below all other sorts of order, a missed one cut that lead by over 25% in a quarter of them, and lay below the altermagnet in two.", "The remaining notes are on the crystal's structure and ground state.", "In our tests on oxides, the gap in r²SCAN with a U missed measured ones by 0.5 eV on average, and was about as often too wide as too narrow.", "r²SCAN+U can choose the wrong magnetic order, or give one to a crystal that really has none."], "values": {"is_altermagnet": true, "largest_spin_moment_within_a_sphere_μB": 3.98, "wave_type": "d", "mean_splitting_in_the_top_1_eV_of_filled_states_eV": 0.007, "mean_splitting_in_the_bottom_1_eV_of_empty_states_eV": 0.006, "largest_splitting_in_those_filled_states_eV": 0.062, "is_clearly_below_other_sorts_of_order": null, "best_other_order_less_best_altermagnet_meV_per_magnetic_atom": 3.8}, "structure": {"cell": {"a": 5.808, "b": 4.834, "c": 10.199, "beta": 91.19}, "sites": [["Fe", "2a", 0, 0, 0], ["Fe", "4e", 0.2599, 0.0015, 0.7267], ["Si", "4e", 0.249, 0.5561, 0.9035], ["O", "4e", 0.0296, 0.7216, 0.8296], ["O", "4e", 0.2357, 0.2241, 0.8938], ["O", "4e", 0.2408, 0.6695, 0.0531], ["O", "4e", 0.4556, 0.695, 0.8183]], "relaxed_in": "r²SCAN+U (U = 2.5 eV on Fe)", "starting_structure": "a calculated one from the Materials Project"}, "ground_state": {"method": "r²SCAN+U", "program": "dft", "energy_above_hull_meV_per_atom": 44, "magnetic_order": "antiferromagnetic"}, "notes_on_the_results": {"notes": ["In the calculated order, spins are parallel out to 3.20 Å, and opposed in all of the Fe1–Fe2 pairs at 3.65 Å and in all of the Fe2–Fe2 pairs at 3.71 Å. An element's sites are numbered as they come in the structure. The real crystal's pattern can be another.", "It is an altermagnet, of d-wave type. No translation or inversion takes one spin's atoms to the other's, but a twofold screw rotation does. So the two spins' bands are split, with a sign that changes across two surfaces through Γ. Of the orders that were searched, the best that isn't an altermagnet lies 3.8 meV per Fe higher. That compares the best order of each sort on the structure and k-points of the search's rougher runs, and so leaves out what each gains by relaxing.", "The splittings leave out spin–orbit coupling, and are between each band and the same band of the other spin at its k-point. The largest splitting found in the top 1 eV of the filled states is 0.062 eV, between −1.03 and −0.97 eV from the valence top, at a point near k = (0.3, 0.42, 0.17). Bands are paired in order of energy, which understates a splitting where they cross. Here k is in the reciprocal axes of the conventional cell."]}}